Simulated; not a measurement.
{"formula": "MgAl2C2", "space_group": "P-3m1", "property": "Seebeck coefficient against doping and temperature", "of": {"carriers": "holes"}, "method": {"name": "Boltzmann equation at a constant relaxation time, on r²SCAN's bands with spin–orbit coupling", "program": "The DFT code and BoltzTraP2 26.3.1"}, "notes": ["BoltzTraP2 interpolated the bands from 417 k-points that symmetry leaves distinct, and misses further points near the edges by about 1 meV.", "Each mass is that of one parabolic band with as many holes and the same conductivity or Seebeck coefficient.", "The values without an axis are for grains of all orientations side by side.", "While one sign of carrier conducts, the coefficient depends on how the relaxation time changes with energy, and not on its length. The second set of values has scattering in proportion to the density of states, which in doped crystals missed measurements by more, nearly always falling short, and sometimes had the wrong sign.", "The highest power factor is sought among the dopings of 10¹⁷ to 10²¹ per cm³ that give the coefficient the carriers' own sign, and leave the Fermi level within 0.5 eV of the gap.", "Doping only moves the Fermi level in the static crystal's bands, which is crude at 10²¹ per cm³. Phonon drag and polarons are left out, and whether the crystal can be so doped or so heated isn't calculated.", "The remaining notes are on the crystal's structure and ground state.", "The gap in r²SCAN is typically 20 to 30% too narrow, by our tests."], "caution": "Some of these results are doubtful; see the notes after them.", "structure": {"cell": {"a": 3.373, "c": 5.785}, "sites": [["Mg", "1a", 0, 0, 0], ["Al", "2d", "1/3", "2/3", 0.3506], ["C", "2d", "1/3", "2/3", 0.7296]], "relaxed_in": "r²SCAN", "starting_structure": "a measured one from the Crystallography Open Database"}, "values": {"net_doping_per_cm3": [1e+18, 1e+19, 1e+20, 1e+21], "seebeck_coefficient_microvolt_per_K": {"300 K": [608, 410, 212, 43], "600 K": [669, 471, 273, 90], "900 K": [712, 514, 317, 134]}, "seebeck_coefficient_with_scattering_by_density_of_states_microvolt_per_K": {"300 K": [598, 400, 204, 26], "600 K": [651, 453, 254, 53], "900 K": [680, 482, 283, 84]}, "seebeck_coefficient_by_axis_microvolt_per_K": {"a": {"300 K": [611, 413, 216, 50], "600 K": [680, 482, 285, 114], "900 K": [740, 542, 345, 173]}, "c": {"300 K": [608, 409, 211, 40], "600 K": [665, 466, 268, 80], "900 K": [702, 503, 305, 116]}}, "conductivity_over_relaxation_time_1e18_per_ohm_m_s": {"300 K": [0.044, 0.44, 4.3, 38], "600 K": [0.041, 0.41, 4.0, 35], "900 K": [0.037, 0.37, 3.7, 32]}, "conductivity_over_relaxation_time_by_axis_1e18_per_ohm_m_s": {"a": {"300 K": [0.016, 0.16, 1.6, 15], "600 K": [0.016, 0.16, 1.6, 15], "900 K": [0.016, 0.16, 1.6, 16]}, "c": {"300 K": [0.099, 0.99, 9.8, 83], "600 K": [0.091, 0.9, 8.9, 75], "900 K": [0.08, 0.8, 7.8, 66]}}, "fermi_level_below_the_valence_band_top_eV": {"300 K": [-0.13, -0.07, 0.0, 0.15], "600 K": [-0.3, -0.18, -0.05, 0.14], "900 K": [-0.49, -0.31, -0.12, 0.11]}, "conductivity_mass_in_electron_masses": {"300 K": [0.64, 0.65, 0.65, 0.74], "600 K": [0.69, 0.69, 0.7, 0.8], "900 K": [0.76, 0.76, 0.77, 0.87]}, "seebeck_mass_in_electron_masses": {"300 K": [2.4, 2.4, 2.3, 1.4], "600 K": [1.9, 1.9, 1.9, 1.6], "900 K": [1.8, 1.8, 1.8, 1.7]}, "highest_power_factor_over_relaxation_time_1e10_W_per_m_K2_s": {"300 K": 21, "600 K": 38, "900 K": 59}, "doping_at_that_power_factor_per_cm3": {"300 K": 2e+20, "600 K": 3e+20, "900 K": 7e+20}, "seebeck_coefficient_at_that_power_factor_microvolt_per_K": {"300 K": 170, "600 K": 172, "900 K": 161}, "gap_of_these_bands_eV": 2.12}, "ground_state": {"method": "r²SCAN", "program": "dft", "energy_above_hull_meV_per_atom": 0, "magnetic_order": "none"}, "notes_on_the_results": {"notes": ["The bands have a gap of 2.12 eV, against a gap of 2.12 eV without spin–orbit coupling.", "Within 0.3 eV of their top, the valence bands have maxima at a point near k = (0.08, 0.07, 0) (one valley) and at Γ (one valley, 0.24 eV lower). Here k is in the reciprocal axes of the conventional cell. Valleys with a barrier of under 15 meV between them count as one."], "on_the_method": {"known_error": "In our only tests with gaps over 1 eV in r²SCAN, on three oxides and TiCoSb, whose gaps reach 2.2 eV, it fell short of all 14 measured coefficients, typically by a third."}}, "run_times": {"this_property": ["r²SCAN+SOC single point with band energies (5 atoms, 196 k-points, bands at 94 k-points): 8 s on 4 vCPUs (AMD EPYC).", "r²SCAN+SOC single point with band energies, 2 runs (5 atoms, 196 k-points): 6 s (bands at 187 k-points) and 7 s (bands at 176 k-points) on 16 vCPUs (AMD EPYC).", "BoltzTraP2, band interpolation and Boltzmann transport (5 atoms, 6 bands, 417 irreducible k-points): 14 s on 4 vCPUs (AMD EPYC).", "BoltzTraP2, band interpolation and search for valleys (5 atoms, 6 bands, 417 irreducible k-points): 9 s on 4 vCPUs (AMD EPYC).", "Together these used 5.5 vCPU-minutes."]}}